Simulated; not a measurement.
{"series": "Water molecules in amorphous In–Ga–Zn oxides with In:Zn = 1:2", "what_changes": "Ga's share of the cations, and the rate of cooling where the members' names differ in it", "about": "These values are gathered from the members' own records, and the series may have further members that aren't given here. A pair of members is compared in the methods that have both. The methods disagree on it if two put it in opposite orders, each by more than any stated margin, and it's otherwise too close to tell if one is within that margin. Signs are counted likewise. A percentage is null where the mean size is within the margin. Agreement between methods doesn't show that they're right.", "quantities": [{"quantity": "the mean over sites of the formation energy at charge 0, as two hydroxyls, in eV", "methods_and_checks": ["Plane-wave PAW DFT in our DFT code, in periodic amorphous cells of about 72 metal atoms that a learned potential quenched and r²SCAN relaxed. r²SCAN found the structures, and the hybrids are single points there. DD-PBE0 has 1/ε∞ of exact exchange, and HISS is a double range-separated hybrid. Each site is an O that was chosen beside its cell's widest void. \"HSE06, relaxed\" is no single point, but has each structure converged again in HSE06. At each charge DFT relaxed starting structures about the site. Where a first round of those gave a form of the wanted sort, with an even number of electrons, a learned potential proposed more. The lowest form of that sort was taken, which needn't be the lowest in the cell. Where hops were searched, it then settled, step by step, into any lower minimum that it reaches with its charge kept, either over less than 0.2 eV or, if that minimum is no hop away, by a way no higher than its lowest hop. The film wasn't annealed about it. Only the neutral molecule was searched, whole or split into two hydroxyls. For those, each H in turn was also tried on every O within 6 Å of the chosen one, so they needn't be neighbours. The first starts lay within about 3.5 Å of the chosen O, and were followed wherever they relaxed to. No dispersion correction was added, which would lower a molecule's energy in the film. Its turning and rattling are treated as harmonic vibrations, which is crude in a wide void. A formation energy counts from the free molecule at rest. A site that has no such form, as one that traps nothing, has no value. Two sites that lead to one form count once. The methods share their sites, so they can agree on a difference that is only the sites' scatter. At 30 sites of ten such defects in three compositions, r²SCAN's search was repeated with up to twice the starts and other random shakes. Of their 55 forms, 51 kept their energy within 0.05 eV. The other four differed by 0.3 to 0.5 eV (20 to 35% of r²SCAN's mean gap), two each way, so a search can miss a lower form. In cells four times as large, relaxed again in r²SCAN at the lower cutoff and with no new search, 55 formation energies moved by 0.13 eV, and 39 levels by 0.12 (root mean squares; both about 9% of that gap). Those of charged added O, of two holes and of two trapped electrons moved by up to 0.5. At the same structures, 16 r²SCAN levels differed in VASP by 0.04 eV, and 47 formation energies by 0.08 (root mean squares; 3 and 6% of that gap). No energy or level of this defect in an amorphous film was compared with a measurement, so those and their trends with composition are unchecked. In crystals, the enthalpies of making Zn(OH)₂, GaOOH and In(OH)₃ from their metals' oxides and water vapour were compared with measured ones, at 298 K and with r²SCAN's harmonic modes. HSE06's were 20% off (0.14 eV for each H₂O; a root mean square), within our bar of 0.2 eV, DD-PBE0's 19%, HISS's 18% and r²SCAN's 6%. HSE06's changes between metals were off by 97% of the measured changes (0.2 eV), which misses our bar of 50%, mostly as it binds GaOOH's water too weakly. The other hybrids' were about as far off, and r²SCAN's by 25%."], "members": [{"member": "In:Ga:Zn = 1:0:2, cooled at 10 K/ps", "note": "Over 7 of 7 sites, with a standard error of about 0.14.", "r²SCAN": -1.14, "HSE06": -0.83, "DD-PBE0": -0.85, "HISS": -1.05, "HSE06, relaxed": -0.82}, {"member": "In:Ga:Zn = 1:1:2, cooled at 30 K/ps", "note": "Over 8 of 8 sites, with a standard error of about 0.13.", "r²SCAN": -1.36, "HSE06": -1.07, "DD-PBE0": -1.11, "HISS": -1.22, "HSE06, relaxed": -1.07}, {"member": "In:Ga:Zn = 1:3:2, cooled at 10 K/ps", "note": "Over 8 of 8 sites, with a standard error of about 0.10.", "r²SCAN": -1.14, "HSE06": -0.77, "DD-PBE0": -0.8, "HISS": -0.83, "HSE06, relaxed": -0.77}], "agreement": {"margin": 0.19, "all methods": {"on_each_member's_sign": {"agree": 3, "disagree": 0}, "on_each_pair's_order": {"agree": 1, "disagree": 0, "too_close_to_tell": 2}}, "HSE06 against r²SCAN": {"on_each_member's_sign": {"agree": 3, "disagree": 0}, "on_each_pair's_order": {"agree": 2, "disagree": 0, "too_close_to_tell": 1}, "mean_difference": 0.323, "mean_absolute_difference_as_percent_of_the_mean_size": 26.6, "mean_absolute_difference_in_changes_between_members_as_percent_of_their_mean_size": null}, "DD-PBE0 against r²SCAN": {"on_each_member's_sign": {"agree": 3, "disagree": 0}, "on_each_pair's_order": {"agree": 2, "disagree": 0, "too_close_to_tell": 1}, "mean_difference": 0.293, "mean_absolute_difference_as_percent_of_the_mean_size": 24.2, "mean_absolute_difference_in_changes_between_members_as_percent_of_their_mean_size": null}, "HISS against r²SCAN": {"on_each_member's_sign": {"agree": 3, "disagree": 0}, "on_each_pair's_order": {"agree": 1, "disagree": 0, "too_close_to_tell": 2}, "mean_difference": 0.18, "mean_absolute_difference_as_percent_of_the_mean_size": 14.8, "mean_absolute_difference_in_changes_between_members_as_percent_of_their_mean_size": null}, "HSE06, relaxed against r²SCAN": {"on_each_member's_sign": {"agree": 3, "disagree": 0}, "on_each_pair's_order": {"agree": 2, "disagree": 0, "too_close_to_tell": 1}, "mean_difference": 0.327, "mean_absolute_difference_as_percent_of_the_mean_size": 26.9, "mean_absolute_difference_in_changes_between_members_as_percent_of_their_mean_size": null}}}, {"quantity": "the mean over sites of the formation energy at charge 0, as a whole molecule, in eV", "methods_and_checks": ["Plane-wave PAW DFT in our DFT code, in periodic amorphous cells of about 72 metal atoms that a learned potential quenched and r²SCAN relaxed. r²SCAN found the structures, and the hybrids are single points there. DD-PBE0 has 1/ε∞ of exact exchange, and HISS is a double range-separated hybrid. Each site is an O that was chosen beside its cell's widest void. \"HSE06, relaxed\" is no single point, but has each structure converged again in HSE06. At each charge DFT relaxed starting structures about the site. Where a first round of those gave a form of the wanted sort, with an even number of electrons, a learned potential proposed more. The lowest form of that sort was taken, which needn't be the lowest in the cell. Where hops were searched, it then settled, step by step, into any lower minimum that it reaches with its charge kept, either over less than 0.2 eV or, if that minimum is no hop away, by a way no higher than its lowest hop. The film wasn't annealed about it. Only the neutral molecule was searched, whole or split into two hydroxyls. For those, each H in turn was also tried on every O within 6 Å of the chosen one, so they needn't be neighbours. The first starts lay within about 3.5 Å of the chosen O, and were followed wherever they relaxed to. No dispersion correction was added, which would lower a molecule's energy in the film. Its turning and rattling are treated as harmonic vibrations, which is crude in a wide void. A formation energy counts from the free molecule at rest. A site that has no such form, as one that traps nothing, has no value. Two sites that lead to one form count once. The methods share their sites, so they can agree on a difference that is only the sites' scatter. At 30 sites of ten such defects in three compositions, r²SCAN's search was repeated with up to twice the starts and other random shakes. Of their 55 forms, 51 kept their energy within 0.05 eV. The other four differed by 0.3 to 0.5 eV (20 to 35% of r²SCAN's mean gap), two each way, so a search can miss a lower form. In cells four times as large, relaxed again in r²SCAN at the lower cutoff and with no new search, 55 formation energies moved by 0.13 eV, and 39 levels by 0.12 (root mean squares; both about 9% of that gap). Those of charged added O, of two holes and of two trapped electrons moved by up to 0.5. At the same structures, 16 r²SCAN levels differed in VASP by 0.04 eV, and 47 formation energies by 0.08 (root mean squares; 3 and 6% of that gap). No energy or level of this defect in an amorphous film was compared with a measurement, so those and their trends with composition are unchecked. In crystals, the enthalpies of making Zn(OH)₂, GaOOH and In(OH)₃ from their metals' oxides and water vapour were compared with measured ones, at 298 K and with r²SCAN's harmonic modes. HSE06's were 20% off (0.14 eV for each H₂O; a root mean square), within our bar of 0.2 eV, DD-PBE0's 19%, HISS's 18% and r²SCAN's 6%. HSE06's changes between metals were off by 97% of the measured changes (0.2 eV), which misses our bar of 50%, mostly as it binds GaOOH's water too weakly. The other hybrids' were about as far off, and r²SCAN's by 25%."], "members": [{"member": "In:Ga:Zn = 1:0:2, cooled at 10 K/ps", "note": "Over 7 of 7 sites, with a standard error of about 0.11.", "r²SCAN": -0.47, "HSE06": -0.15, "DD-PBE0": -0.17, "HISS": -0.29, "HSE06, relaxed": -0.15}, {"member": "In:Ga:Zn = 1:1:2, cooled at 30 K/ps", "note": "Over 8 of 8 sites, with a standard error of about 0.11.", "r²SCAN": -0.75, "HSE06": -0.45, "DD-PBE0": -0.48, "HISS": -0.57, "HSE06, relaxed": -0.45}, {"member": "In:Ga:Zn = 1:3:2, cooled at 10 K/ps", "note": "Over 8 of 8 sites, with a standard error of about 0.07.", "r²SCAN": -0.62, "HSE06": -0.27, "DD-PBE0": -0.3, "HISS": -0.33, "HSE06, relaxed": -0.28}], "agreement": {"margin": 0.15, "all methods": {"on_each_member's_sign": {"agree": 2, "disagree": 0, "too_close_to_tell": 1}, "on_each_pair's_order": {"agree": 1, "disagree": 0, "too_close_to_tell": 2}}, "HSE06 against r²SCAN": {"on_each_member's_sign": {"agree": 2, "disagree": 0, "too_close_to_tell": 1}, "on_each_pair's_order": {"agree": 1, "disagree": 0, "too_close_to_tell": 2}, "mean_difference": 0.323, "mean_absolute_difference_as_percent_of_the_mean_size": 52.7, "mean_absolute_difference_in_changes_between_members_as_percent_of_their_mean_size": 17.9}, "DD-PBE0 against r²SCAN": {"on_each_member's_sign": {"agree": 3, "disagree": 0}, "on_each_pair's_order": {"agree": 1, "disagree": 0, "too_close_to_tell": 2}, "mean_difference": 0.297, "mean_absolute_difference_as_percent_of_the_mean_size": 48.4, "mean_absolute_difference_in_changes_between_members_as_percent_of_their_mean_size": 17.9}, "HISS against r²SCAN": {"on_each_member's_sign": {"agree": 3, "disagree": 0}, "on_each_pair's_order": {"agree": 1, "disagree": 0, "too_close_to_tell": 2}, "mean_difference": 0.217, "mean_absolute_difference_as_percent_of_the_mean_size": 35.3, "mean_absolute_difference_in_changes_between_members_as_percent_of_their_mean_size": 39.3}, "HSE06, relaxed against r²SCAN": {"on_each_member's_sign": {"agree": 2, "disagree": 0, "too_close_to_tell": 1}, "on_each_pair's_order": {"agree": 1, "disagree": 0, "too_close_to_tell": 2}, "mean_difference": 0.32, "mean_absolute_difference_as_percent_of_the_mean_size": 52.2, "mean_absolute_difference_in_changes_between_members_as_percent_of_their_mean_size": 14.3}}}, {"quantity": "the mean over sites of the energy of the lowest two hydroxyls over the lowest whole molecule's, in eV", "methods_and_checks": ["Plane-wave PAW DFT in our DFT code, in periodic amorphous cells of about 72 metal atoms that a learned potential quenched and r²SCAN relaxed. r²SCAN found the structures, and the hybrids are single points there. DD-PBE0 has 1/ε∞ of exact exchange, and HISS is a double range-separated hybrid. Each site is an O that was chosen beside its cell's widest void. \"HSE06, relaxed\" is no single point, but has each structure converged again in HSE06. At each charge DFT relaxed starting structures about the site. Where a first round of those gave a form of the wanted sort, with an even number of electrons, a learned potential proposed more. The lowest form of that sort was taken, which needn't be the lowest in the cell. Where hops were searched, it then settled, step by step, into any lower minimum that it reaches with its charge kept, either over less than 0.2 eV or, if that minimum is no hop away, by a way no higher than its lowest hop. The film wasn't annealed about it. Only the neutral molecule was searched, whole or split into two hydroxyls. For those, each H in turn was also tried on every O within 6 Å of the chosen one, so they needn't be neighbours. The first starts lay within about 3.5 Å of the chosen O, and were followed wherever they relaxed to. No dispersion correction was added, which would lower a molecule's energy in the film. Its turning and rattling are treated as harmonic vibrations, which is crude in a wide void. A formation energy counts from the free molecule at rest. A site that has no such form, as one that traps nothing, has no value. Two sites that lead to one form count once. The methods share their sites, so they can agree on a difference that is only the sites' scatter. At 30 sites of ten such defects in three compositions, r²SCAN's search was repeated with up to twice the starts and other random shakes. Of their 55 forms, 51 kept their energy within 0.05 eV. The other four differed by 0.3 to 0.5 eV (20 to 35% of r²SCAN's mean gap), two each way, so a search can miss a lower form. In cells four times as large, relaxed again in r²SCAN at the lower cutoff and with no new search, 55 formation energies moved by 0.13 eV, and 39 levels by 0.12 (root mean squares; both about 9% of that gap). Those of charged added O, of two holes and of two trapped electrons moved by up to 0.5. At the same structures, 16 r²SCAN levels differed in VASP by 0.04 eV, and 47 formation energies by 0.08 (root mean squares; 3 and 6% of that gap). No energy or level of this defect in an amorphous film was compared with a measurement, so those and their trends with composition are unchecked. In crystals, the enthalpies of making Zn(OH)₂, GaOOH and In(OH)₃ from their metals' oxides and water vapour were compared with measured ones, at 298 K and with r²SCAN's harmonic modes. HSE06's were 20% off (0.14 eV for each H₂O; a root mean square), within our bar of 0.2 eV, DD-PBE0's 19%, HISS's 18% and r²SCAN's 6%. HSE06's changes between metals were off by 97% of the measured changes (0.2 eV), which misses our bar of 50%, mostly as it binds GaOOH's water too weakly. The other hybrids' were about as far off, and r²SCAN's by 25%."], "members": [{"member": "In:Ga:Zn = 1:0:2, cooled at 10 K/ps", "note": "Over 7 of 7 sites, with a standard error of about 0.16.", "r²SCAN": -0.66, "HSE06": -0.68, "DD-PBE0": -0.68, "HISS": -0.76, "HSE06, relaxed": -0.67}, {"member": "In:Ga:Zn = 1:1:2, cooled at 30 K/ps", "note": "Over 8 of 8 sites, with a standard error of about 0.11.", "r²SCAN": -0.61, "HSE06": -0.62, "DD-PBE0": -0.63, "HISS": -0.65, "HSE06, relaxed": -0.62}, {"member": "In:Ga:Zn = 1:3:2, cooled at 10 K/ps", "note": "Over 8 of 8 sites, with a standard error of about 0.16.", "r²SCAN": -0.53, "HSE06": -0.49, "DD-PBE0": -0.5, "HISS": -0.5, "HSE06, relaxed": -0.49}], "agreement": {"margin": 0.22, "all methods": {"on_each_member's_sign": {"agree": 3, "disagree": 0}, "on_each_pair's_order": {"agree": 0, "disagree": 0, "too_close_to_tell": 3}}, "HSE06 against r²SCAN": {"on_each_member's_sign": {"agree": 3, "disagree": 0}, "on_each_pair's_order": {"agree": 0, "disagree": 0, "too_close_to_tell": 3}, "mean_difference": 0.00333, "mean_absolute_difference_as_percent_of_the_mean_size": 3.9, "mean_absolute_difference_in_changes_between_members_as_percent_of_their_mean_size": null}, "DD-PBE0 against r²SCAN": {"on_each_member's_sign": {"agree": 3, "disagree": 0}, "on_each_pair's_order": {"agree": 0, "disagree": 0, "too_close_to_tell": 3}, "mean_difference": -0.00333, "mean_absolute_difference_as_percent_of_the_mean_size": 3.9, "mean_absolute_difference_in_changes_between_members_as_percent_of_their_mean_size": null}, "HISS against r²SCAN": {"on_each_member's_sign": {"agree": 3, "disagree": 0}, "on_each_pair's_order": {"agree": 0, "disagree": 0, "too_close_to_tell": 3}, "mean_difference": -0.0367, "mean_absolute_difference_as_percent_of_the_mean_size": 9.4, "mean_absolute_difference_in_changes_between_members_as_percent_of_their_mean_size": null}, "HSE06, relaxed against r²SCAN": {"on_each_member's_sign": {"agree": 3, "disagree": 0}, "on_each_pair's_order": {"agree": 0, "disagree": 0, "too_close_to_tell": 3}, "mean_difference": 0.00667, "mean_absolute_difference_as_percent_of_the_mean_size": 3.3, "mean_absolute_difference_in_changes_between_members_as_percent_of_their_mean_size": null}}}]}